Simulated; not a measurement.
{"formula": "C6H6N4O2", "space_group": "P-1", "property": "spin–orbit splittings at the band edges", "method": {"name": "r²SCAN with spin–orbit coupling", "program": "dft", "known_error": "In our tests on 11 semiconductors with no atom heavier than tellurium, r²SCAN's split-off energies were typically 5% under the measured ones (in Carrier and Wei, arXiv:cond-mat/0403409), while its gaps are usually too narrow, and its spin splittings have had only one test against measurement (Sakano et al., arXiv:1205.3005)."}, "notes": ["The bands, and so the gap, were made self-consistent with spin–orbit coupling, with no atom moved.", "The crystal has an inversion, which with time reversal keeps every level twofold, so no band's spins are split.", "Coordinates of k are in the reciprocal axes of the conventional cell.", "The remaining notes are on the crystal's structure and ground state.", "In a crystal of molecules, the gap in r²SCAN+rVV10 was typically 35 to 45% narrower than by G₀W₀ in our tests."], "values": {"r²SCAN_gap_without_the_coupling_eV": 2.67, "r²SCAN_gap_with_the_coupling_eV": 2.67, "valence_top_at": "zone-boundary point k = (0.5, 0.5, 0.5)", "conduction_bottom_at": "zone-boundary point k = (0, 0.5, 0)", "valence_spin_splitting_meV": 0, "valence_spin_splitting_coefficient_α_eV_Å": 0, "conduction_spin_splitting_meV": 0, "conduction_spin_splitting_coefficient_α_eV_Å": 0}, "structure": {"cell": {"a": 4.983, "b": 7.008, "c": 9.858, "alpha": 71.62, "beta": 80.42, "gamma": 80.26}, "sites": [["C", "2i", 0.0041, 0.3152, 0.2079], ["C", "2i", 0.0366, 0.062, 0.7492], ["C", "2i", 0.0824, 0.0907, 0.2738], ["C", "2i", 0.1913, 0.7014, 0.4253], ["C", "2i", 0.2245, 0.0226, 0.8618], ["C", "2i", 0.3216, 0.8516, 0.4426], ["H", "2i", 0.1755, 0.5698, 0.0892], ["H", "2i", 0.2279, 0.5451, 0.4912], ["H", "2i", 0.2809, 0.3236, 0.7986], ["H", "2i", 0.4069, 0.3505, 0.1353], ["H", "2i", 0.4683, 0.8163, 0.5198], ["H", "2i", 0.4671, 0.1651, 0.9359], ["O", "2i", 0.2345, 0.6087, 0.7684], ["O", "2i", 0.2684, 0.8504, 0.9483], ["N", "2i", 0.0174, 0.7446, 0.3287], ["N", "2i", 0.2098, 0.4174, 0.1329], ["N", "2i", 0.2658, 0.045, 0.3678], ["N", "2i", 0.3373, 0.1806, 0.8618]], "relaxed_in": "r²SCAN+rVV10", "starting_structure": "a measured one from the Crystallography Open Database"}, "ground_state": {"method": "r²SCAN+rVV10", "program": "dft", "energy_above_hull_meV_per_atom": 176, "magnetic_order": "none"}, "notes_on_the_results": {"notes": ["Without the coupling, neither edge is a threefold level that lies clear of the other bands, so no split-off energy is given."]}, "run_times": {"this_property": ["r²SCAN single point, 2 runs (36 atoms): 4 s (32 k-points) and 11 s (140 k-points) on 16 vCPUs (AMD EPYC).", "r²SCAN single point with band energies, 2 runs (36 atoms, 32 k-points): 12 s (bands at 37 k-points) and 17 s (bands at 142 k-points) on 16 vCPUs (AMD EPYC).", "r²SCAN+SOC single point with band energies (36 atoms, 32 k-points, with a search for the band edges over many further k-points): 13 s on 16 vCPUs (AMD EPYC).", "Together these used 15 vCPU-minutes."]}}